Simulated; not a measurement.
{"formula": "CoPtAsO6", "space_group": "P-31c", "property": "magnetic moments under pressure", "method": {"name": "r²SCAN+U (U = 2.3 eV on Co), from cells of slightly less and more volume with the shape and atoms relaxed, at 0 K", "program": "dft", "known_error": "In our tests of r²SCAN on three strongly magnetic metals, the net moment's fall with pressure was within 12% of the measured one in two of them, but three times too small in YFe₂, and in 29 crystals whose d ln m/d ln V was 1 or more, another meta-GGA found no magnetic order in half, and typically differed by a factor of two in the rest."}, "notes": ["The values leave out spin–orbit coupling.", "The remaining notes are on the crystal's structure and ground state.", "r²SCAN+U can choose the wrong magnetic order, or give one to a crystal that really has none."], "caution": "The crystal's structure or ground state is in some doubt; see the notes after the results.", "values": {"log_moment_slope_with_log_volume": 0.0, "hydrostatic_bulk_modulus_GPa": 149}, "structure": {"cell": {"a": 4.987, "c": 8.626}, "sites": [["Co", "2b", 0, 0, 0], ["Pt", "2c", "1/3", "2/3", 0.25], ["As", "2d", "2/3", "1/3", 0.25], ["O", "12i", 0.021, 0.3615, 0.6329]], "relaxed_in": "r²SCAN+U (U = 2.3 eV on Co)", "starting_structure": "a calculated one from the Alexandria database"}, "ground_state": {"method": "r²SCAN+U", "program": "dft", "energy_above_hull_meV_per_atom": 41, "magnetic_order": "ferromagnetic", "kind_of_order_is_decided_in_this_method": false}, "notes_on_the_results": {"notes": ["With 2% less and more volume (steps of 0.02 in ln V), and the shape and atoms relaxed, in the same magnetic order, the pressure changes by +3.14 and −2.80 GPa, which is a bulk modulus of 149 GPa. Each 1% of volume changes a by 0.17% and c by 0.65%.", "The integral of the spin density's size, which is 0.45 μB per atom, changes by +0.01% when squeezed and by 0.00% when stretched, so d ln m/d ln V is 0.00. The net moment doesn't change.", "The remaining notes are on the crystal's structure and ground state.", "The magnetic order is undecided, since the lowest states are too close to rank with confidence.", "The Co ions lie on a symmetry axis and, by a rough count from the net moment, may have their d level partly filled. Uniform strains that split it led to no clearly lower state, but no run started from a Jahn–Teller distortion that alternates from ion to ion. So r²SCAN+U could have missed a gap that needs such a distortion, or an order of the orbitals or charges.", "The crystal comes out as a metal with its U, which suits insulators: a U favours moments, and an order of charges or orbitals that would open a gap can be missed.", "Spin–orbit coupling takes the ground state's density of states at the Fermi level from 0.35 to 0.42 per eV per atom."]}, "run_times": {"this_property": ["r²SCAN+U relaxation in a fixed cell, 5 runs (18 atoms, 600 k-points, spin-polarised): from 28 s (2 steps) to 42 s (4 steps) on 16 vCPUs (AMD EPYC), summing to 2.8 min."]}}